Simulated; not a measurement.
{"formula": "ScGaI4", "space_group": "C2/m", "property": "relaxed structure and formation energy", "method": {"name": "r²SCAN+rVV10", "program": "our DFT code", "known_error": "On layered crystals in our tests, it missed measured formation enthalpies by 0.08 eV per atom and volumes by 1.9% on average. Its competing phases and elements may have used any of our builds. Put on one zero, their energies agreed within 0.13 meV per atom in nine of ten, but about one magnetic run in fifty ended in another state."}, "notes": ["A learned potential took the relaxation's first steps, and DFT finished it. No distortion of lower symmetry was looked for, except any that an order of spins or orbitals brings, so the crystal may be unstable against one.", "The values with spin–orbit coupling rest on a further run, with no atom moved. All the others leave it out. In our tests on six compounds, our DFT code and VASP differed by 0.01 eV per atom on average in the coupling's effect on the formation energy.", "The hull is built from a list of measured and predicted phases of these elements, in the same method. Most of those were relaxed by a learned potential and then loosely by DFT, which in a few left the potential's cell as it was.", "In our tests the cohesive energies of 22 transition metals missed by 0.4 eV per atom on average, and a compound carries its elements' errors in proportion.", "A label such as I1 counts that element's sites, in the structure's order.", "Our list of phases has no other structure of this formula, so none was compared."], "caution": "Some of these results are doubtful; see the notes after them.", "values": {"formation_energy_eV_per_atom": -1.022, "energy_above_hull_meV_per_atom": 60, "cohesive_energy_eV_per_atom": 3.2, "band_gap_eV": 0.59, "gap_is_direct": false, "least_direct_gap_eV": 0.62, "density_g_per_cm3": 4.64, "volume_Å3_per_atom": 37.12, "magnetic_order": "none", "formation_energy_with_spin_orbit_eV_per_atom": -1.006, "band_gap_with_spin_orbit_eV": 0.54, "least_direct_gap_with_spin_orbit_eV": 0.57, "dimensions_of_bonding": 2, "is_polar": false, "nearest_neighbours_Å": {"Sc–I": 2.83, "Ga–I": 3.15}, "neighbours": {"Sc": "6 I (2 at 2.83 and 4 at 2.95 Å) [ScI₆ octahedron]", "Ga": "6 I (4 at 3.15 and 2 at 3.20 Å) [GaI₆ octahedron, angles 81 to 99°]", "I1": "1 Sc at 2.83 Å and 2 Ga at 3.15 Å", "I2": "2 Sc at 2.95 Å and 1 Ga at 3.20 Å"}, "lowest_mixture_of_other_formulas": [{"formula": "ScI3", "space_group": "R-3", "share_of_atoms": 0.667, "formation_energy_eV_per_atom": -1.437, "structure_is_by_analogy": true}, {"formula": "GaI2", "space_group": "C2/m", "share_of_atoms": 0.25, "formation_energy_eV_per_atom": -0.499, "structure_is_by_analogy": true}, {"formula": "Ga", "share_of_atoms": 0.083}], "energy_above_that_mixture_meV_per_atom": 60}, "structure": {"cell": {"a": 15.279, "b": 4.228, "c": 7.828, "beta": 118.25}, "sites": [["Sc", "2a", 0, 0, 0], ["Ga", "2d", 0, 0.5, 0.5], ["I", "4i", 0.1241, 0, 0.8236], ["I", "4i", 0.3753, 0, 0.7334]], "relaxed_in": "r²SCAN+rVV10", "before_relaxation": {"source": "a calculated one from the Alexandria database", "space_group": "C2/m", "cell": {"a": 16.518, "b": 4.29, "c": 8.014, "beta": 115.74}, "sites": [["Sc", "2a", 0, 0, 0], ["Ga", "2d", 0, 0.5, 0.5], ["I", "4i", 0.1135, 0, 0.8163], ["I", "4i", 0.388, 0, 0.7518]]}}, "notes_on_the_results": {"notes": ["With a gap as narrow as this crystal's, r²SCAN+rVV10 can put the wrong valley lowest, as it does in Ge.", "Through its 6 I, Sc shares edges with 2 Sc and 4 Ga. Through its 6 I, Ga shares edges with 4 Sc and 2 Ga.", "The strongest bonds, judged by their lengths, form layers, and the shortest contact between those is I–I at 4.10 Å.", "The formation energy is relative to hcp Sc (ferromagnetic in r²SCAN+rVV10, unlike the real metal; the moments lower that metal by about 40 meV per Sc atom), α-Ga and solid I₂.", "The GaI₂ in the mixture lies 15 meV per atom below a measured form, which is in space group R3c (COD 1537330).", "No moments survive from a start with parallel spins.", "The band gap is indirect, from the zone-boundary point k = (0, 0, 0.5) to Γ. The least direct gap lies at the zone-boundary point k = (0, 0, 0.5). Here k is in the reciprocal axes of the conventional cell.", "At its size, the gap in r²SCAN+rVV10 is typically 20 to 40% too narrow, by our tests, and can be under half the real one."]}, "run_times": {"relaxation_and_ground_state": ["The learned potential PET-MAD, first guess at the structure, which DFT may not use (6 atoms): 13 s on 4 vCPUs (AMD EPYC).", "Our DFT code, r²SCAN+rVV10 single point, 3 runs (6 atoms): from 7 s (60 k-points) to 36 s (192 k-points) on 4 vCPUs (Intel Xeon), summing to 63 s.", "Our DFT code, r²SCAN+rVV10 relaxation, 2 runs (6 atoms): 9 s (200 k-points, 2 steps) and 16 s (80 k-points, 7 steps) on 16 vCPUs (Intel Xeon).", "Our DFT code, r²SCAN+rVV10 single point with band energies (6 atoms, 108 k-points, bands at 147 k-points): 20 s on 16 vCPUs (Intel Xeon).", "Our DFT code, r²SCAN+rVV10 single point with band energies (6 atoms, 108 k-points, bands at 16 k-points): 10 s on 4 vCPUs (Intel Xeon).", "Our DFT code, r²SCAN+rVV10+SOC single point with band energies (6 atoms, 60 k-points, bands at 11 k-points): 21 s on 16 vCPUs (Intel Xeon).", "Together these used 23 vCPU-minutes."]}}